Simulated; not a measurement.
{"formula": "ZnAu2F12", "space_group": "C2/c", "property": "relaxed structure and formation energy", "method": {"name": "r²SCAN", "program": "our DFT code", "known_error": "On oxides and halides in our tests, it missed measured formation enthalpies by 0.07 eV per atom and volumes by 1% on average. Its competing phases and elements may have used any of our builds. Put on one zero, their energies agreed within 0.13 meV per atom in nine of ten, but about one magnetic run in fifty ended in another state."}, "notes": ["A learned potential took the relaxation's first steps, and DFT finished it. No distortion of lower symmetry was looked for, except any that an order of spins or orbitals brings, so the crystal may be unstable against one.", "The values with spin–orbit coupling rest on a further run, with no atom moved. All the others leave it out. In our tests on six compounds, our DFT code and VASP differed by 0.01 eV per atom on average in the coupling's effect on the formation energy.", "The hull is built from a list of measured and predicted phases of these elements, in the same method. Most of those were relaxed by a learned potential and then loosely by DFT, which in a few left the potential's cell as it was.", "In our tests the cohesive energies of 22 transition metals missed by 0.4 eV per atom on average, and a compound carries its elements' errors in proportion.", "A label such as F1 counts that element's sites, in the structure's order.", "The formation energy is relative to hcp Zn, fcc Au and F₂ molecules.", "Our list of phases has no other structure of this formula, so none was compared.", "In our tests on compounds of Rh, Ir, Pd, Pt or Au with oxygen or a halogen, the gap in r²SCAN was typically 30 to 50% narrower than HSE06's, which may itself be too wide."], "structure": {"cell": {"a": 10.565, "b": 8.489, "c": 9.834, "beta": 117.11}, "sites": [["Zn", "4e", 0, 0.1664, 0.25], ["Au", "8f", 0.2487, 0.0007, 0.6232], ["F", "8f", 0.1261, 0.1595, 0.4788], ["F", "8f", 0.1262, -0.0014, 0.7243], ["F", "8f", 0.1336, 0.3489, 0.7376], ["F", "8f", 0.131, 0.3345, 0.2396], ["F", "8f", 0.132, 0.157, 0.9914], ["F", "8f", 0.1341, 0.4955, 0.4742]], "relaxed_in": "r²SCAN", "before_relaxation": {"source": "a guess, made by putting other elements into another crystal's structure, and relaxing or resizing it with learned potentials", "space_group": "C2/c", "cell": {"a": 10.65, "b": 8.486, "c": 9.813, "beta": 117.6}, "sites": [["Zn", "4e", 0, 0.1629, 0.25], ["Au", "8f", 0.2493, 0.0059, 0.6278], ["F", "8f", 0.123, 0.1633, 0.4813], ["F", "8f", 0.1286, 0.0034, 0.7308], ["F", "8f", 0.13, 0.3559, 0.7311], ["F", "8f", 0.1318, 0.3266, 0.2353], ["F", "8f", 0.1328, 0.1528, 0.9945], ["F", "8f", 0.1352, 0.4885, 0.4703]]}}, "values": {"formation_energy_eV_per_atom": -1.341, "energy_above_hull_meV_per_atom": 0, "cohesive_energy_eV_per_atom": 2.6, "band_gap_eV": 2.37, "gap_is_direct": true, "least_direct_gap_eV": 2.37, "density_g_per_cm3": 5.82, "volume_Å3_per_atom": 13.08, "magnetic_order": "none", "formation_energy_with_spin_orbit_eV_per_atom": -1.377, "band_gap_with_spin_orbit_eV": 2.36, "least_direct_gap_with_spin_orbit_eV": 2.36, "dimensions_of_bonding": 3, "is_polar": false, "nearest_neighbours_Å": {"Au–F": 1.88, "Zn–F": 2.02}, "neighbours": {"Zn": "6 F (2 at 2.02 and 4 at 2.03 Å) [ZnF₆ octahedron, angles 88 to 95°]", "Au": "6 F (3 at 1.88 and 3 at 1.96 Å) [AuF₆ octahedron]", "F1, F2 and F4": "1 Au at 1.96 Å and 1 Zn at 2.02 to 2.03 Å (Au–F–Zn 134 to 136°)", "F3, F5 and F6": "1 Au at 1.88 Å"}, "shortest_distances_of_other_pairs_Å": {"Zn–Au": 3.67}, "lowest_mixture_of_other_formulas": [{"formula": "AuF5", "space_group": "P2_1/c", "share_of_atoms": 0.8, "formation_energy_eV_per_atom": -0.942, "structure_is_by_analogy": true}, {"formula": "ZnF2", "space_group": "P4_2/mnm", "share_of_atoms": 0.2, "formation_energy_eV_per_atom": -2.591, "structure_is_from": "the Materials Project"}], "energy_above_that_mixture_meV_per_atom": -69}, "notes_on_the_results": {"notes": ["Through its 6 F, Zn shares corners with 6 Au. Through its 6 F, Au shares corners with 3 Zn.", "The AuF₅ in the mixture lies 9 meV per atom below a measured form, which is in space group Pnma (COD 1510145).", "The relaxed crystal is itself among the listed phases, one built by analogy with a form of CdAu₂F₁₂.", "No moments survive from a start with parallel spins.", "The band gap is direct, at the zone-boundary point k = (0.5, 0.5, 0). Here k is in the reciprocal axes of the conventional cell."]}, "run_times": {"relaxation_and_ground_state": ["The learned potential PET-MAD, first guess at the structure, which DFT may not use (30 atoms): 16 s on 4 vCPUs (AMD EPYC).", "Our DFT code, r²SCAN single point, 2 runs (30 atoms): 12 s (36 k-points, spin-polarised) and 16 s (128 k-points) on 16 vCPUs (AMD EPYC).", "Our DFT code, r²SCAN single point (30 atoms, 18 k-points): 14 s on 4 vCPUs (AMD EPYC).", "Our DFT code, r²SCAN relaxation (30 atoms, 36 k-points, 7 steps): 18 s on 16 vCPUs (AMD EPYC).", "Our DFT code, r²SCAN single point with band energies, 2 runs (30 atoms, 36 k-points): 19 s (bands at 72 k-points) and 25 s (bands at 69 k-points) on 16 vCPUs (AMD EPYC).", "Our DFT code, r²SCAN+SOC single point with band energies (30 atoms, 18 k-points, bands at 11 k-points): 22 s on 16 vCPUs (AMD EPYC).", "Together these used 32 vCPU-minutes."]}}